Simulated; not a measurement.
{"formula": "C7H3OClF2", "space_group": "P-1", "property": "band gap under pressure", "method": {"name": "r²SCAN+rVV10, from cells of slightly less and more volume with the shape and atoms relaxed, at 0 K", "program": "dft", "known_error": "In our tests of r²SCAN on nine mostly stiff crystals without moments, the gap's dE/d ln V was on average 1.0 eV from the measured one and its dE/dP 7 meV per GPa, though a soft crystal's error per GPa can be many times that."}, "notes": ["Its molecules, chains or layers are only weakly bound to one another, so the modulus, and any slope per GPa, is rough.", "The remaining notes are on the crystal's structure and ground state.", "In a crystal of molecules, the gap in r²SCAN+rVV10 was typically 35 to 45% narrower than by G₀W₀ in our tests."], "structure": {"cell": {"a": 6.793, "b": 6.989, "c": 7.977, "alpha": 95.18, "beta": 104.26, "gamma": 116.26}, "sites": [["C", "2i", 0.0497, 0.2667, 0.4319], ["C", "2i", 0.1345, 0.2745, 0.6107], ["C", "2i", 0.1567, 0.2381, 0.313], ["C", "2i", 0.3332, 0.2528, 0.6749], ["C", "2i", 0.3546, 0.2166, 0.3755], ["C", "2i", 0.411, 0.2509, 0.8632], ["C", "2i", 0.442, 0.2246, 0.5535], ["H", "2i", 0.0863, 0.2322, 0.174], ["H", "2i", 0.404, 0.7917, 0.3985], ["H", "2i", 0.4387, 0.1934, 0.2827], ["O", "2i", 0.309, 0.241, 0.9671], ["Cl", "2i", 0.3098, 0.7361, 0.0627], ["F", "2i", 0.0202, 0.3017, 0.7156], ["F", "2i", 0.1441, 0.7166, 0.6228]], "relaxed_in": "r²SCAN+rVV10", "starting_structure": "a measured one from the Crystallography Open Database"}, "values": {"gap_slope_with_pressure_meV_per_GPa": -155, "gap_slope_with_log_volume_eV": 1.89, "least_direct_gap_slope_with_log_volume_eV": 1.9, "hydrostatic_bulk_modulus_GPa": 12.2}, "ground_state": {"method": "r²SCAN+rVV10", "program": "dft", "energy_above_hull_meV_per_atom": 282, "band_gap_eV": 2.99, "magnetic_order": "none"}, "notes_on_the_results": {"notes": ["With 2% less and more volume (steps of 0.02 in ln V), and the shape and atoms relaxed, the pressure changes by +0.26 and −0.22 GPa, which is a bulk modulus of 12.2 GPa. Each 1% of volume changes a by 0.24%, b by 0.43% and c by 0.20%, and the angles too.", "The r²SCAN+rVV10 gap changes by −39 meV when squeezed and by +37 meV when stretched, so dE/d ln V is 1.89 eV and dE/dP is −155.3 meV per GPa.", "The least direct gap changes by −39 meV when squeezed and by +37 meV when stretched, so its dE/d ln V is 1.90 eV and its dE/dP is −156.0 meV per GPa.", "The remaining notes are on the crystal's structure and ground state.", "Its volume ends 5% smaller than in the measured structure from which it began. The calculation leaves out thermal and zero-point expansion."]}, "run_times": {"this_property": ["r²SCAN+rVV10 relaxation in a fixed cell, 11 runs (28 atoms, 120 k-points): from 14 s (3 steps) to 61 s (6 steps) on 16 vCPUs, summing to 6.6 min.", "r²SCAN+rVV10 single point with band energies, 3 runs (28 atoms): from 10 s (36 k-points, bands at 40 k-points) to 12 s (32 k-points, bands at 72 k-points) on 16 vCPUs (Intel Xeon), summing to 33 s.", "Together these used 1.9 vCPU-hours."]}}